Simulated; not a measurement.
{"formula": "Pb2TiO(AsO4)2", "space_group": "P2_1/c", "property": "effective masses", "method": {"name": "r²SCAN without spin–orbit coupling or phonons, as the bare bands' conductivity masses, averaged over each edge's carriers at 300 K", "program": "The DFT code and BoltzTraP2 26.3.1"}, "notes": ["A carrier's mass is the harmonic mean over directions.", "The distance to the next band is the least at one k-point, among the states within 0.1 eV of the edge.", "Spin–orbit coupling on its heavy atoms can change the masses markedly.", "Coordinates of k are in the reciprocal axes of the conventional cell.", "The remaining notes are on the crystal's structure and ground state.", "The gap in r²SCAN is typically 20 to 30% too narrow, by our tests."], "caution": "Some of these results are doubtful; see the notes after them.", "values": {"electron_mass_mₑ": 3.1, "electron_masses_by_direction_mₑ": {"at 2° from c": 1.3, "along b": 8.8, "at 2° from the normal to the bc plane": 12}, "electron_density_of_states_mass_mₑ": 4.0, "effective_density_of_conduction_states_at_300_K_per_cm3": 2e+20, "conduction_bottom_at": "Γ", "distance_to_the_next_conduction_band_eV": 0.0, "hole_mass_mₑ": 2.8, "hole_masses_by_direction_mₑ": {"at 7° from [101]": 1.6, "along b": 3.2, "at 3° from [10−1]": 7.6}, "hole_density_of_states_mass_mₑ": 4.3, "effective_density_of_valence_states_at_300_K_per_cm3": 2.3e+20, "valence_top_at": "near k = (0.28, 0, −0.34)", "distance_to_the_next_valence_band_eV": 0.0}, "structure": {"cell": {"a": 6.849, "b": 16.609, "c": 7.274, "beta": 113.54}, "sites": [["Pb", "4e", 0.2227, 0.0593, 0.4521], ["Pb", "4e", 0.2652, 0.6229, 0.5637], ["Ti", "4e", 0.2392, 0.2447, 0.7147], ["As", "4e", 0.235, 0.0776, 0.9812], ["As", "4e", 0.2614, 0.6623, 0.0332], ["O", "4e", 0.0091, 0.0379, 0.8191], ["O", "4e", 0.064, 0.7164, 0.851], ["O", "4e", 0.1574, 0.6038, 0.1588], ["O", "4e", 0.1698, 0.1408, 0.1374], ["O", "4e", 0.2362, 0.2135, 0.4835], ["O", "4e", 0.3406, 0.1357, 0.849], ["O", "4e", 0.3891, 0.6046, 0.9248], ["O", "4e", 0.4046, 0.0132, 0.1407], ["O", "4e", 0.4408, 0.7303, 0.1842]], "relaxed_in": "r²SCAN", "starting_structure": "a calculated one from the Materials Project"}, "ground_state": {"method": "r²SCAN", "program": "dft", "energy_above_hull_meV_per_atom": 0, "magnetic_order": "none"}, "notes_on_the_results": {"on_the_method": {"known_error": "We have no test on bands as narrow as its electrons', whose masses depend strongly on the functional, and whose real carriers often hop as small polarons, while in our tests the holes' masses of nine semiconductors were 13% off HSE06's."}}, "run_times": {"this_property": ["r²SCAN single point with band energies, 7 runs (56 atoms, 12 k-points): from 12 s (bands at 1 k-point) to 3.4 min (bands at 320 k-points) on 16 vCPUs, summing to 12 min.", "BoltzTraP2, band interpolation and Boltzmann transport (56 atoms, 12 bands, 550 irreducible k-points): 13 s on 4 vCPUs (Intel Xeon).", "Together these used 3.2 vCPU-hours."]}}